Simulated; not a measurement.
{"formula": "YAu2", "space_group": "I4/mmm", "property": "relaxed structure and ground state", "method": {"name": "vdW-DF2", "program": "VASP 6.6.1", "in_general": "The crystal is relaxed with density functional theory in VASP, a plane-wave PAW code, using vdW-DF2, a nonlocal van der Waals functional, with spin. DFT starts from a learned potential's guess (PET-MAD or PET-OMat) where that lies near the starting structure, and from the starting structure too where the guess goes far. A few collinear magnetic orders are tried wherever a moment survives, and the relaxation keeps the starting symmetry unless such an order lowers it. All this is at 0 K, for perfectly ordered crystals, without zero-point energy, spin–orbit coupling or a Hubbard U. VASP gives the energies, forces and stresses, and our own optimiser moves the atoms and the cell, with the stress corrected for the finite cutoff."}, "values": {"volume_Å3_per_atom": 23.47, "density_g_per_cm3": 11.39, "formation_energy_eV_per_atom": -0.977, "band_gap_eV": 0.0, "magnetic_order": "none"}, "structure": {"cell": {"a": 3.885, "c": 9.332}, "sites": [["Y", "2a", 0, 0, 0], ["Au", "4e", 0, 0, 0.3381]], "relaxed_in": "vdW-DF2", "starting_structure": "a calculated one from the Materials Project", "before_relaxation": {"space_group": "I4/mmm", "cell": {"a": 3.723, "c": 9.031}, "sites": [["Y", "2a", 0, 0, 0], ["Au", "4e", 0, 0, 0.3349]]}}, "notes_on_the_results": {"notes": ["Relaxed YAu₂: space group I4/mmm, 3 atoms in the primitive cell, 23.47 Å³ per atom, 11.39 g/cm³", "Neighbours: Y has 10 Au (8 at 3.13 and 2 at 3.16 Å). Au has 5 Au (1 at 3.02 and 4 at 3.20 Å) and 5 Y (4 at 3.13 and 1 at 3.16 Å). The shortest Y–Y distance is 3.88 Å.", "Formation energy: −0.977 eV per atom, from hcp Y (space group P6_3/mmc) and fcc Au (space group Fm-3m).", "Magnetism: no moments. No lower state came from starting with parallel spins.", "Band gap (vdW-DF2): none, so it is a metal. The density of states at the Fermi level, averaged over about 0.1 eV, is 0.46 per eV per atom."]}, "run_times": {"this_calculation": ["VASP, vdW-DF2 single point, 3 runs (3 atoms, light settings): from 30 s (400 k-points) to 54 s (400 k-points, spin-polarised) on 16 vCPUs (AMD EPYC), summing to 2.3 min.", "The learned potential PET-OMat, finite-difference Hessian to precondition DFT's relaxation, 2 runs (3 atoms): 8 to 10 s each on 4 vCPUs (AMD EPYC).", "VASP, vdW-DF2 relaxation, 2 runs (3 atoms, 4 steps): 2.1 min (288 k-points) and 3.7 min (1,600 k-points) on 16 vCPUs (AMD EPYC).", "VASP, vdW-DF2 single point with band energies (3 atoms, 600 k-points, bands at 153 k-points): 68 s on 16 vCPUs (AMD EPYC).", "Together these used 2.5 vCPU-hours."]}}